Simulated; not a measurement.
{"material": "amorphous SiO₂/largely crystalline HfO₂ with an oxide layer of 50% Mg and 50% Ti", "family": "dipole layers between amorphous silica and largely crystalline hafnia", "design": {"dopant": "Mg", "codopant": "Ti", "share": 50}, "added_cations_1e14_per_cm2": {"Mg": 3.63, "Ti": 3.63}, "method": "Learned potentials made this structure. NEP89 quenched the two films, and PET-MAD relaxed them, and then, with every mass set to 25 u, melted the middle of the stack at 5000 K, held it at 3200 K for 4.5 ps, cooled it to 1400 K in 9 ps and then to 100 K, and relaxed it. r²SCAN at 500 eV (PAW, Γ point, dipole correction) then relaxed it for up to 12 steps, towards 0.12 eV/Å. Atoms tagged 0 stayed where the potentials put them, and those tagged 2 moved as one body. The undoped stacks' and crystalline oxides' values were calculated beforehand in the DFT code, with the same PAW files. A threshold shift is the vacuum step of a blank, which is the same stack with a layer of HfO₂, less this stack's.", "check_against_measurements": "This method missed its check: for six elements, differences between mean shifts were 0.32 V off, where 0.25 was allowed and predicting no change gives 0.44. That supports a large change's direction, and not its size. The other quantities are unchecked. Measured with Ti alone, in other stacks: about +0.25 V for 1 nm of its oxide (Maeng et al., Applied Physics Letters 96, 082905, 2010).", "limits": "There is no silicon channel, gate metal or fixed charge, and the layer was put at the interface by hand. The potentials have no explicit long-range electrostatics. PET-MAD's energies favour large dipoles more than r²SCAN's do, so it probably exaggerates differences between layers. The slab's free faces can set its gap. The melt's height is fixed by an assumed volume for each oxide, which the added thickness mostly repeats.", "note": "This is one small glass. Its step scatters from glass to glass by 0.6 to 1.2 V, depending on the layer, so only the mean of many is a prediction. A state's shares are as the DFT code divides it among the atoms, and another division would give other shares.", "zero_of_the_shifts": "The blank only adds HfO₂ to HfO₂, which should shift nothing, yet its vacuum step lies 0.26 ± 0.05 V from that of the stack with no layer, for an unknown cause. So the zero of these shifts is unsure by about that much, and those from the blank were mostly more negative than the measured ones. This layer's mean shift is negative from the blank and positive from the stack with no layer, so the calculation doesn't show which way it moves a threshold.", "threshold_shift_of_all_cells_V": {"mean": -0.203, "standard_error": 0.084, "cells": 128, "mean_from_the_stack_with_no_layer": 0.062}, "r2SCAN": {"vacuum_step_hafnia_less_silica_eV": -1.619, "slab_gap_eV": 3.296, "highest_filled_state_shares": {"Si": 0.04, "O": 0.94, "Hf": 0.0, "Mg": 0.01, "Ti": 0.0}, "lowest_empty_state_shares": {"Si": 0.0, "O": 0.21, "Hf": 0.05, "Mg": 0.0, "Ti": 0.73}, "threshold_shift_V": 0.352, "largest_force_left_eV_per_angstrom": 0.114, "dopants": {"Mg": {"effective_coordination_number": 4.01, "oxygen_bond_angstrom": 2.03, "share_of_its_oxygens_on_Si": 0.71, "share_of_its_oxygens_on_Hf": 0.5}, "Ti": {"effective_coordination_number": 4.61, "oxygen_bond_angstrom": 1.89, "share_of_its_oxygens_on_Si": 0.44, "share_of_its_oxygens_on_Hf": 0.61}}, "Si_O_Si_bridges": 39, "oxygens_on_one_Si": 18, "O_O_bonds": 0}, "structure_from_the_learned_potentials": {"cell_angstrom": [10.5, 10.5, 29.0], "elements": "Si O Si O O O O O O Si O O Si O O O Si O O O Si O O O Si O O O O O Si O Si Si Si Si Si Si O O O O O Si Si O O O Si O O Si O Si Si O O Si O Si O O O O Si O O O O O Si O O O O Hf O O O O Hf O O Hf O Hf Hf O O O O O Hf O Hf O Hf O Hf Hf Hf O Hf O Hf O Hf O Hf O O Hf O O Hf O Hf O O O O O O Hf Hf Hf Hf O O O O Hf O O O O O O O O O Hf O O O Mg Mg O O Ti O Ti Mg O Ti O O Ti O Mg O O O O", "tags": "11010110011110111000000011111010111100011100100100101001100110111001000112222112122212121111211211121212221122211211221112111221122222221111221211111111111111111111", "positions_angstrom": [[8.356, 2.541, 12.143], [9.124, 5.62, 14.588], [9.562, 9.841, 6.773], [9.743, 2.112, 12.875], [8.583, 8.67, 6.165], [8.401, 4.171, 12.331], [4.626, 8.102, 15.609], [3.155, 3.699, 8.328], [9.185, 4.072, 6.068], [1.327, 3.898, 15.984], [3.627, 2.911, 11.519], [5.725, 3.41, 10.088], [7.619, 7.839, 9.98], [2.905, 9.26, 8.061], [5.407, 7.7, 12.471], [6.658, 6.54, 10.405], [2.84, 9.578, 9.751], [1.441, 1.63, 7.764], [7.373, 2.01, 6.248], [2.531, 6.176, 7.778], [7.741, 3.559, 6.699], [5.068, 5.57, 8.058], [2.299, 7.861, 5.838], [6.284, 1.317, 8.519], [3.177, 8.705, 15.182], [1.443, 2.805, 10.088], [5.384, 10.332, 12.53], [2.22, 3.902, 17.386], [3.162, 10.133, 14.452], [8.574, 0.166, 7.79], [5.438, 9.093, 11.471], [7.752, 3.458, 8.355], [6.21, 6.334, 11.921], [6.922, 2.566, 9.421], [4.574, 4.097, 10.995], [6.548, 0.395, 13.544], [7.122, 0.737, 7.263], [2.515, 6.272, 6.16], [0.587, 4.054, 7.784], [1.794, 1.181, 12.313], [6.008, 0.795, 15.033], [3.716, 5.282, 10.228], [2.121, 0.061, 5.86], [1.067, 1.28, 6.195], [7.983, 6.048, 15.677], [4.037, 5.784, 5.684], [10.129, 0.573, 5.861], [2.978, 0.698, 9.993], [3.575, 5.255, 8.612], [0.416, 9.106, 7.285], [8.023, 2.207, 10.587], [7.108, 8.424, 6.864], [7.566, 6.505, 12.835], [5.492, 5.781, 6.498], [1.964, 9.177, 6.735], [4.263, 8.998, 10.393], [6.885, 9.094, 10.766], [1.657, 3.068, 8.5], [7.347, 8.009, 8.424], [8.923, 5.569, 12.944], [9.12, 7.659, 10.363], [6.373, 9.893, 6.705], [5.359, 4.975, 12.165], [10.397, 6.132, 12.578], [2.424, 1.852, 11.033], [0.985, 2.749, 5.486], [1.237, 5.369, 5.612], [7.156, 1.77, 12.935], [6.233, 7.219, 6.232], [6.572, 4.59, 6.171], [0.334, 4.105, 6.183], [7.783, 7.66, 15.717], [2.482, 8.764, 16.656], [2.303, 8.221, 21.694], [0.54, 3.287, 23.509], [4.052, 7.107, 21.98], [5.797, 5.701, 21.495], [2.64, 9.01, 19.085], [4.382, 2.922, 15.838], [7.556, 0.48, 23.446], [6.005, 0.436, 19.427], [4.048, 3.291, 23.507], [0.546, 0.478, 23.451], [4.045, 1.856, 21.982], [7.381, 6.952, 19.826], [0.552, 7.104, 21.987], [9.2, 6.009, 19.398], [7.543, 3.29, 23.505], [7.739, 9.684, 19.398], [7.553, 1.642, 19.957], [0.555, 1.593, 19.871], [5.867, 1.52, 17.728], [9.294, 4.44, 23.082], [8.492, 5.512, 17.093], [2.015, 5.2, 19.224], [2.29, 0.444, 21.497], [9.29, 0.526, 19.388], [10.305, 8.543, 13.394], [8.906, 3.566, 17.721], [2.294, 4.439, 23.082], [7.348, 8.272, 17.971], [5.795, 2.972, 21.687], [9.255, 9.448, 14.934], [4.044, 5.731, 23.448], [0.542, 1.854, 21.98], [4.058, 8.539, 23.509], [5.799, 5.511, 19.349], [8.814, 1.588, 17.776], [5.797, 4.441, 23.076], [7.551, 8.54, 23.507], [5.802, 8.224, 21.685], [4.026, 7.916, 17.967], [10.498, 4.499, 18.801], [9.295, 5.7, 21.501], [4.028, 2.771, 17.988], [4.211, 6.844, 19.777], [9.305, 9.692, 23.078], [9.305, 8.222, 21.693], [3.806, 4.221, 19.45], [10.27, 3.334, 16.158], [7.778, 4.454, 19.253], [0.556, 8.537, 23.514], [5.452, 9.306, 18.356], [2.153, 0.417, 19.232], [0.866, 8.117, 17.92], [7.547, 1.856, 21.976], [5.804, 9.689, 23.077], [1.672, 8.958, 10.715], [7.855, 9.859, 16.721], [5.799, 0.447, 21.495], [7.543, 5.732, 23.454], [7.551, 7.107, 21.981], [4.048, 0.48, 23.45], [2.293, 2.968, 21.697], [9.3, 0.447, 21.49], [2.288, 5.696, 21.499], [0.635, 6.845, 19.799], [0.48, 0.154, 14.693], [0.333, 9.971, 18.489], [4.067, 1.431, 19.744], [0.546, 5.729, 23.459], [2.303, 9.69, 23.082], [5.851, 6.84, 17.787], [9.294, 2.974, 21.688], [7.496, 9.566, 13.804], [3.16, 1.351, 15.384], [6.223, 7.952, 14.434], [6.503, 5.522, 15.178], [1.278, 5.368, 15.276], [5.87, 3.944, 15.955], [9.326, 7.696, 18.237], [10.406, 1.842, 14.563], [1.626, 9.955, 13.089], [7.45, 3.086, 16.189], [0.64, 6.927, 14.417], [2.332, 6.565, 17.867], [8.783, 1.045, 15.148], [7.27, 1.089, 16.403], [5.531, 4.274, 17.673], [0.152, 7.861, 11.374], [1.708, 2.659, 14.962], [2.792, 1.21, 17.488], [2.265, 7.752, 14.167], [0.044, 7.944, 15.904]]}, "structure_after_r2SCAN": {"cell_angstrom": [10.5, 10.5, 29.0], "elements": "Si O Si O O O O O O Si O O Si O O O Si O O O Si O O O Si O O O O O Si O Si Si Si Si Si Si O O O O O Si Si O O O Si O O Si O Si Si O O Si O Si O O O O Si O O O O O Si O O O O Hf O O O O Hf O O Hf O Hf Hf O O O O O Hf O Hf O Hf O Hf Hf Hf O Hf O Hf O Hf O Hf O O Hf O O Hf O Hf O O O O O O Hf Hf Hf Hf O O O O Hf O O O O O O O O O Hf O O O Mg Mg O O Ti O Ti Mg O Ti O O Ti O Mg O O O O", "tags": "11010110011110111000000011111010111100011100100100101001100110111001000112222112122212121111211211121212221122211211221112111221122222221111221211111111111111111111", "positions_angstrom": [[8.353, 2.508, 12.001], [9.116, 5.531, 14.381], [9.562, 9.841, 6.773], [9.757, 2.058, 12.646], [8.583, 8.67, 6.165], [8.381, 4.138, 12.126], [4.594, 7.998, 15.356], [3.155, 3.699, 8.328], [9.185, 4.072, 6.068], [1.309, 3.817, 15.724], [3.614, 2.899, 11.518], [5.718, 3.399, 10.084], [7.62, 7.732, 9.946], [2.905, 9.26, 8.061], [5.384, 7.666, 12.364], [6.606, 6.463, 10.316], [2.862, 9.589, 9.721], [1.441, 1.63, 7.764], [7.373, 2.01, 6.248], [2.531, 6.176, 7.778], [7.741, 3.559, 6.699], [5.068, 5.57, 8.058], [2.299, 7.861, 5.838], [6.284, 1.317, 8.519], [3.156, 8.593, 14.884], [1.435, 2.804, 10.082], [5.39, 10.339, 12.33], [2.203, 3.812, 17.113], [3.179, 10.003, 14.132], [8.574, 0.166, 7.79], [5.457, 9.046, 11.355], [7.752, 3.458, 8.355], [6.182, 6.286, 11.84], [6.904, 2.563, 9.392], [4.559, 4.078, 10.984], [6.565, 0.362, 13.342], [7.122, 0.737, 7.263], [2.515, 6.272, 6.16], [0.587, 4.054, 7.784], [1.766, 1.178, 12.285], [6.003, 0.699, 14.826], [3.705, 5.276, 10.228], [2.121, 0.061, 5.86], [1.067, 1.28, 6.195], [7.954, 5.963, 15.441], [4.037, 5.784, 5.684], [10.129, 0.573, 5.861], [2.996, 0.698, 9.995], [3.575, 5.255, 8.612], [0.416, 9.106, 7.285], [8.03, 2.108, 10.473], [7.108, 8.424, 6.864], [7.574, 6.48, 12.684], [5.492, 5.781, 6.498], [1.964, 9.177, 6.735], [4.279, 8.953, 10.287], [6.931, 9.007, 10.727], [1.657, 3.068, 8.5], [7.347, 8.009, 8.424], [8.92, 5.522, 12.744], [9.113, 7.478, 10.29], [6.373, 9.893, 6.705], [5.339, 4.942, 12.156], [10.411, 6.06, 12.398], [2.416, 1.855, 11.02], [0.985, 2.749, 5.486], [1.237, 5.369, 5.612], [7.144, 1.78, 12.81], [6.233, 7.219, 6.232], [6.572, 4.59, 6.171], [0.334, 4.105, 6.183], [7.752, 7.573, 15.477], [2.442, 8.678, 16.341], [2.252, 8.106, 21.356], [0.489, 3.172, 23.171], [4.001, 6.992, 21.643], [5.746, 5.586, 21.157], [2.597, 8.931, 18.762], [4.353, 2.806, 15.514], [7.505, 0.365, 23.108], [5.96, 0.333, 19.102], [3.997, 3.176, 23.17], [0.495, 0.363, 23.114], [3.995, 1.741, 21.645], [7.344, 6.847, 19.496], [0.501, 6.989, 21.65], [9.169, 5.927, 19.059], [7.493, 3.175, 23.167], [7.68, 9.579, 19.112], [7.514, 1.535, 19.621], [0.495, 1.487, 19.543], [5.865, 1.429, 17.42], [9.243, 4.325, 22.744], [8.492, 5.448, 16.856], [2.007, 5.116, 18.912], [2.239, 0.329, 21.159], [9.251, 0.391, 19.061], [10.295, 8.494, 13.143], [8.892, 3.47, 17.454], [2.243, 4.324, 22.744], [7.309, 8.168, 17.686], [5.745, 2.857, 21.349], [9.277, 9.387, 14.69], [3.993, 5.616, 23.111], [0.491, 1.739, 21.642], [4.007, 8.424, 23.171], [5.751, 5.39, 19.011], [8.814, 1.499, 17.481], [5.746, 4.326, 22.738], [7.5, 8.425, 23.169], [5.751, 8.109, 21.348], [3.992, 7.824, 17.644], [10.476, 4.408, 18.508], [9.244, 5.585, 21.164], [4.008, 2.669, 17.653], [4.157, 6.742, 19.453], [9.254, 9.577, 22.74], [9.254, 8.107, 21.356], [3.81, 4.128, 19.128], [10.266, 3.236, 15.888], [7.726, 4.35, 18.941], [0.506, 8.422, 23.177], [5.418, 9.208, 18.026], [2.107, 0.332, 18.884], [0.843, 8.027, 17.623], [7.496, 1.741, 21.638], [5.754, 9.574, 22.74], [1.693, 8.98, 10.707], [7.888, 9.77, 16.461], [5.748, 0.332, 21.157], [7.492, 5.617, 23.116], [7.501, 6.992, 21.644], [3.998, 0.365, 23.113], [2.242, 2.853, 21.359], [9.249, 0.332, 21.153], [2.237, 5.581, 21.161], [0.606, 6.747, 19.476], [0.52, 0.053, 14.496], [0.304, 9.89, 18.14], [4.02, 1.336, 19.409], [0.495, 5.614, 23.121], [2.252, 9.574, 22.745], [5.811, 6.727, 17.475], [9.243, 2.859, 21.351], [7.506, 9.527, 13.57], [3.138, 1.247, 15.025], [6.224, 7.961, 14.254], [6.495, 5.416, 14.929], [1.269, 5.29, 15.038], [5.862, 3.808, 15.621], [9.301, 7.642, 17.959], [10.47, 1.743, 14.302], [1.613, 9.841, 12.799], [7.464, 2.999, 15.901], [0.639, 6.824, 14.176], [2.304, 6.471, 17.548], [8.814, 0.967, 14.882], [7.311, 1.007, 16.145], [5.511, 4.153, 17.333], [0.15, 7.812, 11.238], [1.724, 2.615, 14.691], [2.758, 1.121, 17.143], [2.263, 7.624, 13.876], [0.018, 7.85, 15.632]]}, "run_times": ["melt and quench of 2 cells with the learned potential PET-MAD, 64 runs (164 atoms): 3,174 to 5,339 s each on 4 vCPUs (AMD EPYC, Intel Xeon).", "r²SCAN relaxation, 128 runs (164 atoms): 105 to 850 s each on 16 vCPUs (AMD EPYC, Intel Xeon).", "HSE06 single point, 4 runs (164 atoms): 424 to 1,184 s each on 16 vCPUs (AMD EPYC, Intel Xeon)."]}